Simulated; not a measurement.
{"formula": "C11H9Cl2NO6", "space_group": "P-1", "property": "Bader charges", "method": {"name": "r²SCAN+rVV10, with Bader's analysis of the density", "program": "our DFT code", "known_error": "In our tests on over 100 crystals, our DFT code's and VASP's mean charges of an element differed by 0.01 e in the median, and by about 0.3 e at most, in perchlorates, where our DFT code's match a calculation with all the electrons."}, "notes": ["Sites are numbered by element in the order of the structure's list, and are given only where an element's atoms differ by 0.05 e or more.", "A Bader charge is not an oxidation state: in a salt it's usually smaller, and in an alloy it also counts how the atoms share the space.", "Our own script averages the atoms' charges, and gives any maximum of the density on a bond between two like atoms of a non-metal or metalloid to those atoms."], "caution": "The crystal's structure or ground state is in some doubt; see the notes after the results.", "structure": {"cell": {"a": 7.342, "b": 9.613, "c": 9.844, "alpha": 87.93, "beta": 67.39, "gamma": 66.86}, "sites": [["C", "2i", 0.2257, 0.1883, 0.1043], ["C", "2i", 0.2275, 0.2895, 0.9994], ["C", "2i", 0.2294, 0.0473, 0.0688], ["C", "2i", 0.2363, 0.0103, 0.9322], ["C", "2i", 0.2357, 0.1146, 0.8317], ["C", "2i", 0.2382, 0.5582, 0.6268], ["C", "2i", 0.2431, 0.7171, 0.608], ["C", "2i", 0.2514, 0.476, 0.5059], ["C", "2i", 0.2591, 0.7728, 0.4677], ["C", "2i", 0.264, 0.5336, 0.3716], ["C", "2i", 0.264, 0.6892, 0.3566], ["H", "2i", 0.2276, 0.4005, 0.0154], ["H", "2i", 0.2282, 0.9685, 0.1504], ["H", "2i", 0.2319, 0.3292, 0.7955], ["H", "2i", 0.2377, 0.3144, 0.2489], ["H", "2i", 0.2401, 0.0933, 0.7234], ["H", "2i", 0.2421, 0.9013, 0.9019], ["H", "2i", 0.2438, 0.6305, 0.9048], ["H", "2i", 0.2695, 0.6704, 0.1594], ["H", "2i", 0.4632, 0.5873, 0.9099], ["O", "2i", 0.2196, 0.2184, 0.2368], ["O", "2i", 0.2252, 0.5124, 0.7489], ["O", "2i", 0.2326, 0.788, 0.7132], ["O", "2i", 0.27, 0.7412, 0.2302], ["O", "2i", 0.2758, 0.4665, 0.2591], ["O", "2i", 0.3115, 0.6177, 0.975], ["N", "2i", 0.2315, 0.2489, 0.8687], ["Cl", "2i", 0.249, 0.2972, 0.5238], ["Cl", "2i", 0.2672, 0.9485, 0.4435]], "relaxed_in": "r²SCAN+rVV10", "starting_structure": "a measured one from the Crystallography Open Database"}, "values": {"mean_charges_e": {"C": 0.49, "H": 0.41, "O": -1.21, "N": -1.36, "Cl": -0.22}, "charges_of_unlike_sites_e": {"C1": 0.68, "C2": 0.49, "C3": -0.01, "C4": 0.03, "C5": 0.48, "C6": 0.93, "C7": 1.04, "C8": 0.05, "C9": 0.12, "C10": 0.92, "C11": 0.66, "H1": 0.16, "H2": 0.14, "H3": 0.54, "H4": 0.66, "H5": 0.14, "H6": 0.14, "H7": 0.62, "H8": 0.66, "H9": 0.61, "O1": -1.22, "O2": -1.21, "O3": -1.16, "O4": -1.21, "O5": -1.22, "O6": -1.24}, "mean_basin_volumes_Å3": {"C": 8.6, "H": 3.5, "O": 16.4, "N": 13.6, "Cl": 26.8}}, "ground_state": {"method": "r²SCAN+rVV10", "program": "our DFT code", "energy_above_hull_meV_per_atom": 262, "magnetic_order": "none"}, "notes_on_the_results": {"notes": ["The remaining notes are on the crystal's structure and ground state.", "In our tests on crystals of molecules, so narrow a gap in r²SCAN+rVV10 was typically 25 to 40% narrower than HSE06's, which may itself be too narrow."]}, "run_times": {"this_property": ["Our DFT code, r²SCAN+rVV10 single point with Bader charges (58 atoms, 80 k-points): 43 s on 16 vCPUs (AMD EPYC)."]}}